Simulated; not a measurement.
{"formula": "CsKNi(CN)4", "space_group": "C2/c", "property": "lattice thermal conductivity", "of": {"temperature_K": 300}, "method": {"name": "the phonons' Boltzmann equation by relaxation times, with three-phonon and isotope scattering, and wave-like tunnelling between branches, on forces from r²SCAN", "program": "The DFT code and phono3py 4.13, with our own scripts for the force constants", "known_error": "In our tests near 300 K, some in PBEsol, crystals that were too anharmonic for this method or had imaginary modes came out at 0.3 to 4 times the measured value."}, "notes": ["The crystal is taken as perfectly ordered, and any mixing of its elements on one kind of site, as in a solid solution, would usually lower the conductivity, and greatly if their masses differ widely.", "Wavevectors q are in the reciprocal axes of the conventional cell.", "The remaining notes are on the crystal's structure and ground state.", "The gap in r²SCAN is typically 20 to 30% too narrow, by our tests."], "caution": "Some of these results are doubtful; see the notes after them.", "values": {"conductivity_W_per_m_K": null}, "structure": {"cell": {"a": 10.089, "b": 13.838, "c": 7.355, "beta": 123.52}, "sites": [["Cs", "4e", 0, 0.126, 0.25], ["K", "4e", 0, 0.4879, 0.25], ["Ni", "4c", 0.25, 0.25, 0], ["C", "8f", 0.1609, 0.305, 0.7302], ["C", "8f", 0.2299, 0.1318, 0.8731], ["N", "8f", 0.1067, 0.3393, 0.5584], ["N", "8f", 0.2213, 0.0583, 0.7898]], "relaxed_in": "r²SCAN", "starting_structure": "a calculated one from the Open Quantum Materials Database"}, "ground_state": {"method": "r²SCAN", "program": "dft", "energy_above_hull_meV_per_atom": 63, "magnetic_order": "none"}, "notes_on_the_results": {"notes": ["The conductivity isn't settled, since the fitted force constants give imaginary phonons, among them a long sound wave of 2i cm⁻¹ at q = (0, 1/5, 0) (in the Brillouin zone of C2/c), moving the atoms mostly along a, with 39% of its kinetic energy on Cs, 17% on N, 17% on Ni, 14% on C and 12% on K, which may be the fit's error or a real instability.", "With the imaginary modes simply left out, phono3py gives 0.55 W/(m K) at 300 K, as a mean over directions, with principal values from 0.35 to 0.74. That is by relaxation times and tunnelling, and without four-phonon scattering. It may be far off, and counts as no value. In our test in DFT, five real crystals with modes of up to 110i cm⁻¹ came out at 0.3 to 1.9 times their measured conductivities.", "In its harmonic spectrum, by frozen waves, a mode at Γ or on the zone's boundary is too soft, beside the calculation's noise, to be sure of its frequency or that it's real.", "The remaining notes are on the crystal's structure and ground state.", "The crystal's relaxation began in space group P-1 with 22 atoms in the primitive cell, and ended within 0.03 Å of the higher symmetry of space group C2/c."]}, "run_times": {"this_property": ["Drawing of randomly displaced supercells: 2 s on 4 vCPUs (AMD EPYC).", "r²SCAN single point, 4 runs (66 atoms, 2 k-points): 14 to 17 s each on 4 vCPUs (AMD EPYC), summing to 62 s.", "r²SCAN single point, 70 runs: from 7 s (66 atoms, 4 k-points) to 21 s (110 atoms, 4 k-points) on 16 vCPUs, summing to 15 min.", "r²SCAN DFPT permittivity and Born charges with their ground state (22 atoms, 3×3×3 k-mesh, further k-points of its own for the field's response): 21 s on 16 vCPUs (AMD EPYC).", "phono3py, harmonic phonons, after a fit of force constants to given forces (22 atoms, 350 q-points): 2.9 min on 16 vCPUs (AMD EPYC).", "phono3py, phonon Boltzmann transport by relaxation times with three-phonon scattering, after a fit of force constants to given forces (22 atoms, 350 q-points): 6.6 min on 16 vCPUs (AMD EPYC).", "Together these used 6.8 vCPU-hours."]}}